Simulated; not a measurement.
{"formula": "KCo2SbCl8", "space_group": "R-3", "property": "band gap", "method": {"name": "HSE06, without phonons or spin–orbit coupling, but for the values that name the coupling", "program": "dft", "known_error": "In our tests on 44 magnetic insulators of 3d metals, HSE06 missed the measured gap, mostly an edge of absorption, by 0.7 eV on average, and was usually too wide."}, "notes": ["Excitations within a partly filled d shell can absorb light far below this gap.", "That is with the moments along c, and is only an estimate, since a magnet's band edges may be other states in the two methods.", "Coordinates of k are in the reciprocal axes of the conventional cell.", "The remaining notes are on the crystal's structure and ground state.", "r²SCAN+U+rVV10 can choose the wrong magnetic order, or give one to a crystal that really has none."], "structure": {"cell": {"a": 6.327, "c": 26.987}, "sites": [["K", "3a", 0, 0, 0], ["Co", "6c", 0, 0, 0.2513], ["Sb", "3b", 0, 0, 0.5], ["Cl", "6c", 0, 0, 0.3327], ["Cl", "18f", 0.0003, 0.3142, 0.8903]], "relaxed_in": "r²SCAN+U+rVV10 (U = 2.3 eV on Co)", "starting_structure": "a calculated one from the Alexandria database"}, "values": {"band_gap_eV": 3.78, "gap_type": "indirect, but nearly direct", "valence_top_at": "zone-boundary point k = (0, 0.5, 1)", "conduction_bottom_at": "zone-boundary point k = (0.5, 0, 0.5)", "least_direct_gap_eV": 3.81, "least_direct_gap_at": "zone-boundary point k = (0, 0.5, 1)", "band_gap_with_spin_orbit_eV": 3.7, "sizes_of_the_largest_moments_within_atomic_spheres_μB": {"Co": 2.56}}, "ground_state": {"method": "r²SCAN+U+rVV10", "program": "dft", "energy_above_hull_meV_per_atom": 91, "band_gap_eV": 2.9, "band_gap_with_spin_orbit_eV": 2.82, "magnetic_order": "antiferromagnetic"}, "notes_on_the_results": {"notes": ["The gap with spin–orbit coupling is HSE06's, less the 0.08 eV that the coupling takes from the gap in r²SCAN+U+rVV10 on this structure."]}, "run_times": {"this_property": ["HSE06 single point with band energies (12 atoms, 25 k-points, bands at 4 k-points, spin-polarised): 72 s on 16 vCPUs (Intel Xeon)."]}}